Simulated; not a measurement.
{"formula": "Y3Rh8Zn", "space_group": "R3m", "property": "plasma frequency and Fermi velocity", "method": {"name": "r²SCAN", "program": "The DFT code and BoltzTraP2 26.3.1", "known_error": "In our tests on 28 metals, its plasma frequencies missed the measured ones by 13% in the median and were mostly too high, most of all in the magnets Fe and FeSn, at 1.7 and 2.6 times the measured."}, "notes": ["BoltzTraP2 interpolated the bands from 728 irreducible k-points. The sums over the Fermi surface are at 300 K, without spin–orbit coupling. The plasma frequency is Drude's, unscreened. All electrons are taken to have one mean free path λ, which isn't calculated. Correlations that make electrons heavier are left out."], "structure": {"cell": {"a": 5.251, "c": 25.664}, "sites": [["Y", "3a", 0, 0, 0], ["Y", "3a", 0, 0, 0.1291], ["Y", "3a", 0, 0, 0.5132], ["Rh", "3a", 0, 0, 0.3165], ["Rh", "3a", 0, 0, 0.8168], ["Rh", "9b", 0.1669, 0.8331, 0.3994], ["Rh", "9b", 0.167, 0.833, 0.9014], ["Zn", "3a", 0, 0, 0.6383]], "relaxed_in": "r²SCAN", "starting_structure": "a calculated one from the Alexandria database"}, "values": {"plasma_frequency_eV": 3.35, "rms_fermi_velocity_1e5_m_per_s": 3.39, "resistivity_times_mean_free_path_1e-16_ohm_m2": 16.4, "lowest_plasma_frequency_eV": 3.06, "highest_plasma_frequency_eV": 3.48, "resistivity_times_mean_free_path_along_best_axis_1e-16_ohm_m2": 15.0, "resistivity_times_mean_free_path_along_worst_axis_1e-16_ohm_m2": 20.0}, "ground_state": {"method": "r²SCAN", "program": "dft", "energy_above_hull_meV_per_atom": 62, "magnetic_order": "none"}, "notes_on_the_results": {"notes": ["The plasma frequency is 3.48 eV in the ab plane and 3.06 along c, with a root mean square of 3.35. On their own k-mesh, these sums have 0.64 states per eV and atom at the Fermi level.", "The resistivity times λ is 15.0 × 10⁻¹⁶ Ω m² in the ab plane and 20.0 along c, with a harmonic mean of 16.4."]}, "run_times": {"this_property": ["r²SCAN single point with band energies (12 atoms, 256 k-points, bands at 48 k-points): 31 s on 4 vCPUs (Intel Xeon).", "r²SCAN single point with band energies, 6 runs (12 atoms, 256 k-points): from 16 s (bands at 132 k-points) to 1.8 min (bands at 728 k-points) on 16 vCPUs, summing to 4.1 min.", "BoltzTraP2, band interpolation and Boltzmann transport, 4 runs (12 atoms, 8 bands): from 3 s (48 irreducible k-points) to 7 s (728 irreducible k-points) on 4 vCPUs (AMD EPYC), summing to 17 s.", "Together these used 69 vCPU-minutes."]}}